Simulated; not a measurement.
{"formula": "AgGeF5", "space_group": "C2/c", "property": "phonon spectrum", "method": {"name": "harmonic phonons by finite displacements in r²SCAN", "program": "The DFT code for the forces and phonopy 4.13 for the interpolation, with our own scripts for the force constants and sums", "known_error": "In our tests of r²SCAN on insulators without moments, the highest optical frequency at Γ, without any longitudinal shift, was typically 1.3% from the measured one (91 crystals) and the entropy at 298 K 1.2% (62), with nine in ten within about 6 and 4%, but one soft polar mode was 30% too low."}, "notes": ["The force constants are from frozen waves at 6 distinct wavevectors, on a superlattice that is at least 12 Å across.", "The LO–TO splitting is from Born charges and ε∞ found by perturbation theory with r²SCAN.", "The optical frequencies at Γ are without the shift of the longitudinal modes.", "The sums over the modes are given whether or not the crystal survives to each temperature, and leave out anharmonicity and thermal expansion.", "An instability between the calculated wavevectors could be missed, as could a weak one to a uniform strain.", "The Debye temperature is that of a Debye spectrum with the same mean frequency, and can lie far from the usual one, which rests on the sound waves.", "The dispersion's lines are in the reciprocal axes of the conventional cell, and run from Γ up to the wave that doubles the primitive cell. A point with * is interpolated, which is least sure for the lowest branches, and can make a real mode imaginary. At ζ = 0 the longitudinal modes have their shift for that direction.", "Wavevectors q are in the reciprocal axes of the conventional cell. After ≡ comes the shortest equivalent one.", "The remaining notes are on the crystal's structure and ground state.", "r²SCAN puts Cu's and Ag's filled d levels too high, so such a compound's gap is typically 1 to 2 eV too narrow, and can close."], "values": {"has_imaginary_modes": false, "highest_frequency_cm-1": 696, "optical_frequencies_at_gamma_cm-1": [45, 69, 73, 78, 84, 96, 102, 109, 115, 127, 131, 170, 173, 186, 187, 200, 206, 212, 237, 275, 304, 314, 333, 340, 346, 351, 357, 362, 428, 464, 507, 514, 516, 625, 628, 634, 639, 641, 645], "highest_longitudinal_frequency_at_gamma_cm-1": 696, "frequencies_at_zone_boundary_cm-1": {"q = (1, 0, 0) ≡ (0, 1, 0)": [18, 40, 44, 62, 67, 73, 76, 86, 88, 101, 111, 121, 126, 129, 164, 178, 186, 189, 201, 203, 213, 239, 283, 300, 312, 323, 346, 348, 352, 362, 369, 443, 475, 496, 514, 527, 619, 624, 635, 643, 651, 681], "q = (1, 0, 1/2)": [33, 33, 45, 45, 71, 71, 83, 83, 99, 99, 111, 111, 148, 148, 173, 173, 179, 179, 198, 198, 277, 277, 283, 283, 318, 318, 343, 343, 362, 362, 387, 387, 489, 489, 495, 495, 636, 636, 645, 645, 669, 669], "q = (1/2, 1/2, 1/2)": [37, 45, 50, 61, 64, 72, 72, 89, 93, 94, 105, 115, 123, 152, 169, 175, 179, 187, 199, 204, 216, 236, 281, 303, 314, 328, 348, 352, 356, 363, 365, 434, 464, 496, 512, 514, 621, 629, 641, 643, 650, 694], "q = (1/2, 1/2, 0)": [37, 42, 43, 62, 69, 70, 77, 78, 92, 93, 104, 115, 150, 152, 167, 172, 178, 181, 196, 200, 276, 278, 283, 285, 326, 333, 343, 350, 352, 354, 383, 394, 490, 506, 511, 513, 632, 637, 638, 639, 643, 668], "q = (0, 0, 1/2)": [43, 43, 56, 56, 74, 74, 87, 87, 92, 92, 104, 104, 144, 144, 177, 177, 179, 179, 194, 194, 278, 278, 281, 281, 322, 322, 351, 351, 355, 355, 385, 385, 489, 489, 512, 512, 636, 636, 639, 639, 663, 663]}, "dispersion_cm-1": {"(ζ, 0, 0)": {"ζ = 0": [0, 0, 0, 45, 69, 75, 78, 84, 96, 102, 109, 115, 128, 131, 170, 175, 186, 187, 200, 212, 236, 275, 300, 314, 322, 333, 346, 351, 353, 357, 362, 428, 464, 507, 516, 560, 625, 628, 637, 641, 645, 653], "ζ = 1/2*": [35, 43, 50, 57, 65, 69, 77, 80, 91, 93, 107, 112, 146, 156, 168, 171, 177, 181, 196, 201, 276, 277, 282, 287, 324, 333, 344, 348, 354, 359, 380, 396, 488, 500, 519, 521, 627, 636, 636, 641, 648, 664], "ζ = 1": [18, 40, 44, 62, 67, 73, 76, 86, 88, 101, 111, 121, 126, 129, 164, 178, 186, 189, 201, 203, 213, 239, 283, 300, 312, 323, 346, 348, 352, 362, 369, 443, 475, 496, 514, 527, 619, 624, 635, 643, 651, 681]}, "(0, ζ, 0)": {"ζ = 0": [0, 0, 0, 45, 69, 73, 78, 96, 102, 105, 109, 115, 127, 131, 170, 173, 187, 187, 202, 206, 212, 237, 281, 305, 314, 334, 340, 346, 351, 362, 367, 438, 464, 507, 514, 516, 625, 634, 638, 639, 641, 686], "ζ = 1/2*": [16, 28, 47, 47, 62, 75, 81, 87, 89, 108, 114, 119, 122, 131, 167, 175, 186, 187, 201, 205, 213, 237, 282, 302, 313, 327, 342, 350, 350, 362, 368, 440, 469, 505, 514, 517, 622, 629, 636, 642, 646, 683], "ζ = 1": [18, 40, 44, 62, 67, 73, 76, 86, 88, 101, 111, 121, 126, 129, 164, 178, 186, 189, 201, 203, 213, 239, 283, 300, 312, 323, 346, 348, 352, 362, 369, 443, 475, 496, 514, 527, 619, 624, 635, 643, 651, 681]}, "(0, 0, ζ)": {"ζ = 0": [0, 0, 0, 45, 69, 76, 78, 84, 96, 102, 109, 121, 127, 131, 170, 173, 186, 187, 200, 212, 237, 270, 275, 306, 314, 333, 346, 351, 357, 361, 362, 428, 464, 507, 516, 532, 625, 628, 635, 641, 645, 680], "ζ = 1/4*": [30, 35, 50, 61, 65, 73, 75, 83, 87, 97, 106, 116, 125, 153, 169, 172, 185, 192, 197, 197, 255, 274, 279, 301, 302, 342, 346, 350, 355, 359, 367, 413, 471, 502, 514, 523, 630, 633, 637, 641, 648, 676], "ζ = 1/2": [43, 43, 56, 56, 74, 74, 87, 87, 92, 92, 104, 104, 144, 144, 177, 177, 179, 179, 194, 194, 278, 278, 281, 281, 322, 322, 351, 351, 355, 355, 385, 385, 489, 489, 512, 512, 636, 636, 639, 639, 663, 663]}}, "density_of_states": {"bin_width_cm-1": 40, "percent_of_modes": [3, 14, 12, 5, 13, 3, 4, 6, 10, 5, 2, 2, 8, 0, 0, 6, 7, 1]}, "mean_frequency_cm-1": 287, "mean_frequency_by_element_cm-1": {"Ag": 79, "Ge": 302, "F": 326}, "debye_temperature_of_the_mean_frequency_K": 551, "widest_gap_cm-1": 58, "branch_groups": [{"branches": 32, "range_cm-1": [0, 443], "kinetic_energy_percent": {"F": 66, "Ag": 19, "Ge": 15}}, {"branches": 4, "range_cm-1": [464, 561], "kinetic_energy_percent": {"F": 99}}, {"branches": 6, "range_cm-1": [619, 696], "kinetic_energy_percent": {"F": 80, "Ge": 20}}], "zero_point_energy_meV_per_atom": 53.5, "vibrational_free_energy_meV_per_atom": {"50 K": 53, "100 K": 49, "200 K": 34, "298 K": 11, "600 K": -100, "1000 K": -304}, "vibrational_entropy_J_per_K_mol_atoms": {"50 K": 3.8, "100 K": 9.5, "200 K": 19.3, "298 K": 26.9, "600 K": 42.5, "1000 K": 54.8}, "isochoric_heat_capacity_J_per_K_mol_atoms": {"50 K": 5.9, "100 K": 11.0, "200 K": 17.3, "298 K": 20.5, "600 K": 23.6, "1000 K": 24.4}, "isochoric_specific_heat_at_298_K_J_per_g_K": 0.521, "mean_on_site_force_constant_N_per_m": {"Ag": 49, "Ge": 582, "F": 159}, "rms_displacement_along_one_axis_at_298_K_Å": {"Ag": 0.14, "Ge": 0.111, "F": 0.15}, "rms_displacement_along_one_axis_at_0_K_Å": {"Ag": 0.049, "Ge": 0.041, "F": 0.068}, "rms_displacement_by_axis_at_298_K_Å": {"Ag": {"a": 0.144, "b": 0.144, "c": 0.125}, "Ge": {"a": 0.111, "b": 0.12, "c": 0.116}, "F": {"a": 0.156, "b": 0.149, "c": 0.157}}}, "structure": {"cell": {"a": 8.559, "b": 9.719, "c": 6.117, "beta": 125.13}, "sites": [["Ag", "4e", 0, 0.1296, 0.25], ["Ge", "4c", 0.25, 0.25, 0], ["F", "4e", 0, 0.6821, 0.25], ["F", "8f", 0.1588, 0.0887, 0.0122], ["F", "8f", 0.2378, 0.3068, 0.2651]], "relaxed_in": "r²SCAN", "starting_structure": "a calculated one from the Alexandria database"}, "ground_state": {"method": "r²SCAN", "program": "dft", "energy_above_hull_meV_per_atom": 0, "magnetic_order": "none"}, "notes_on_the_results": {"notes": ["The zone's boundary is listed only where a wave doubles the cell. The softest mode there has 40% of its kinetic energy on Ag, 34% on F and 26% on Ge, and moves the atoms mostly along a."]}, "run_times": {"this_property": ["r²SCAN single point, 27 runs (14 atoms, 96 k-points): 17 to 35 s each on 4 vCPUs (AMD EPYC), summing to 12 min.", "r²SCAN single point, 81 runs (28 atoms, 48 k-points): 15 to 24 s each on 16 vCPUs (AMD EPYC), summing to 24 min.", "r²SCAN DFPT permittivity and Born charges with their ground state (14 atoms, 80 k-points, further k-points of its own for the field's response): 27 s on 16 vCPUs (AMD EPYC).", "phonopy, phonon spectrum and thermal properties from given force constants (14 atoms): 5 s on 4 vCPUs (AMD EPYC).", "phonopy, phonon density of states from given force constants (14 atoms): 3 s on 4 vCPUs (AMD EPYC).", "phonopy, phonon dispersion from given force constants (14 atoms): 2 s on 4 vCPUs (AMD EPYC).", "Together these used 7.2 vCPU-hours."]}}